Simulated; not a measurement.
{"formula": "CePdGa3", "space_group": "Cmcm", "property": "magnetic moments under pressure", "method": {"name": "r²SCAN, from cells of slightly less and more volume with the shape and atoms relaxed, at 0 K", "program": "dft", "known_error": "In our tests of r²SCAN on three strongly magnetic metals, the net moment's fall with pressure was within 12% of the measured one in two of them, but three times too small in YFe₂, and in 29 crystals whose d ln m/d ln V was 1 or more, another meta-GGA found no magnetic order in half, and typically differed by a factor of two in the rest."}, "notes": ["The remaining notes are on the crystal's structure and ground state.", "r²SCAN leaves the 4f electron of trivalent Ce at the Fermi level, which can make an insulator a metal. A partly filled 4f shell has several states in r²SCAN, and a calculation can end in one that is up to 0.1 eV per atom above the lowest.", "r²SCAN can give a metal moments that are too large, or that the real one lacks, and can choose the wrong order."], "caution": "Some of these results are doubtful; see the notes after them.", "structure": {"cell": {"a": 6.401, "b": 10.289, "c": 5.871}, "sites": [["Ce", "4c", 0, 0.2316, 0.25], ["Pd", "4c", 0, 0.9055, 0.25], ["Ga", "4c", 0, 0.6634, 0.25], ["Ga", "8e", 0.2854, 0, 0]], "relaxed_in": "r²SCAN", "starting_structure": "a calculated one from the Materials Project"}, "values": {"log_moment_slope_with_log_volume": null, "hydrostatic_bulk_modulus_GPa": 90.5}, "ground_state": {"method": "r²SCAN", "program": "dft", "energy_above_hull_meV_per_atom": 0, "magnetic_order": "antiferromagnetic"}, "notes_on_the_results": {"notes": ["With 2% less and more volume (steps of 0.02 in ln V), and the shape and atoms relaxed, in the same magnetic order, the pressure changes by +1.93 and −1.68 GPa, which is a bulk modulus of 90.5 GPa. Each 1% of volume changes a by 0.29%, b by 0.29% and c by 0.42%.", "The integral of the spin density's size, which is 0.23 μB per atom, changes by −1.15% when squeezed and by −0.76% when stretched. Those make no single slope, as where the spin state changes. The squeezed side alone gives a d ln m/d ln V of 0.57 and the stretched side −0.38, and neither counts as a result.", "Its elastic constants didn't settle whether the structure is mechanically stable, and these results are for it with its symmetry kept.", "The remaining notes are on the crystal's structure and ground state.", "Learned potentials relaxed some other structures of this formula and put them higher, and DFT didn't calculate them, so one may still be lower."]}, "run_times": {"this_property": ["r²SCAN relaxation in a fixed cell, 9 runs (20 atoms, 240 k-points, spin-polarised): from 5.4 min (2 steps) to 9.2 min (4 steps) on 16 vCPUs (AMD EPYC), summing to 66 min."]}}